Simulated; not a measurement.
{"formula": "IrGa3", "space_group": "P4_2/mnm", "property": "Mössbauer parameters", "of": {"nucleus": "193Ir"}, "method": {"name": "r²SCAN", "program": "dft", "known_error": "These runs use's own PAW data, which differ from the ground state's."}, "notes": ["Spin–orbit coupling is left out, which can move the gradients at and beside Ir. In our tests it moved some heavy elements' by next to nothing, and Bi's in Bi₂Se₃ by over half.", "The remaining notes are on the crystal's structure and ground state.", "In an intermetallic compound, boride, carbide or silicide of a transition metal, the gap in r²SCAN can be too wide as well as too narrow.", "With spin–orbit coupling a gap in r²SCAN is usually too narrow, so it needn't be nearer the real one than the gap without."], "caution": "The crystal's structure or ground state is in some doubt; see the notes after the results.", "values": {"sites": {"Ir": {"isomer_shift_mm_per_s": -0.46, "quadrupole_splitting_mm_per_s": 0.75, "Vzz_1e21_V_per_m2": 4.53, "asymmetry": 0.64, "Vzz_axis": "at right angles to c"}}}, "structure": {"cell": {"a": 6.519, "c": 6.61}, "sites": [["Ir", "4f", 0.1603, 0.1603, 0], ["Ga", "4c", 0, 0.5, 0], ["Ga", "8j", 0.3623, 0.3623, 0.2414]], "relaxed_in": "r²SCAN", "starting_structure": "a calculated one from the Materials Project"}, "ground_state": {"method": "r²SCAN", "program": "dft", "energy_above_hull_meV_per_atom": 31, "magnetic_order": "none"}, "notes_on_the_results": {"notes": ["The parameters are for atoms at rest. Velocities are for the γ ray of 73 keV. The splitting has the sign of eQVzz, for the ground level's tabulated quadrupole moment Q of +751 mb (Stone, IAEA, INDC(NDS)-0833, 2021).", "By Löwdin's projections in the DFT code, Ir's d orbitals hold 8.10 electrons, and dxy + dx²−y² − (dxz + dyz)/2 − dz² is −0.01, with z along the axis of Vzz. These counts move charge from anions to cations, so they compare only between sites with like neighbours, and to about 0.03 electron. A positive imbalance makes Vzz more positive, but uneven p orbitals, which aren't counted, often outweigh it.", "The isomer shift is against Ir metal, from the density at the nucleus by a straight line that is fitted to the measured shifts of 7 sites. So few sites make the known error itself unsure, and five of them are complex ions, which we calculated in salts of our own choice.", "The remaining notes are on the crystal's structure and ground state.", "Another structure of this formula, one built by analogy with a form of IrIn₃, in space group Pnma, lies 23 meV per atom below the crystal."]}, "run_times": {"this_property": ["r²SCAN single point with electric field gradients (16 atoms, 128 k-points): 25 s on 4 vCPUs (Intel Xeon).", "r²SCAN single point (16 atoms, 128 k-points): 20 s on 4 vCPUs (AMD EPYC).", "Together these used 3.0 vCPU-minutes."]}}